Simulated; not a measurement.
{"formula": "PbPuBr6", "space_group": "C2/m", "property": "Bader charges", "method": {"name": "r²SCAN+rVV10, with Bader's analysis of the density", "program": "our DFT code", "known_error": "In our tests on over 100 crystals, our DFT code's and VASP's mean charges of an element differed by 0.01 e in the median, and by about 0.3 e at most, in perchlorates, where our DFT code's match a calculation with all the electrons."}, "notes": ["A Bader charge is not an oxidation state: in a salt it's usually smaller, and in an alloy it also counts how the atoms share the space.", "Our own script averages the atoms' charges, and gives any maximum of the density on a bond between two like atoms of a non-metal or metalloid to those atoms.", "The values leave out spin–orbit coupling.", "The remaining notes are on the crystal's structure and ground state.", "A partly filled 5f shell has several states in r²SCAN, and a calculation can end in one that is up to 0.1 eV per atom above the lowest, with another gap and another ranking of the magnetic orders.", "r²SCAN puts the filled 5f levels of plutonium too high and the empty ones too low, so the real gap may be much wider than r²SCAN's, as it was by 1.5 to 2 eV in our tests of three dioxides.", "r²SCAN+rVV10 can choose the wrong magnetic order, or give one to a crystal that really has none."], "caution": "The crystal's structure or ground state is in some doubt; see the notes after the results.", "structure": {"cell": {"a": 7.166, "b": 11.463, "c": 7.162, "beta": 106.1}, "sites": [["Pb", "2a", 0, 0, 0], ["Pu", "2d", 0, 0.5, 0.5], ["Br", "4i", 0.2391, 0, 0.7167], ["Br", "8j", 0.2157, 0.3329, 0.7464]], "relaxed_in": "r²SCAN+rVV10", "starting_structure": "a calculated one from the Alexandria database"}, "values": {"mean_charges_e": {"Pb": 1.24, "Pu": 2.06, "Br": -0.55}, "mean_basin_volumes_Å3": {"Pb": 25.1, "Pu": 19.2, "Br": 39.2}}, "ground_state": {"method": "r²SCAN+rVV10", "program": "our DFT code", "energy_above_hull_meV_per_atom": 33, "magnetic_order": "ferromagnetic", "kind_of_order_is_decided_in_this_method": false}, "notes_on_the_results": {"notes": ["The remaining notes are on the crystal's structure and ground state.", "The ground state's moments on plutonium are the spins alone, without the orbital moments that spin–orbit coupling brings. The real moments on plutonium, and their order, may be quite different, or they may vanish.", "The magnetic order is undecided, since the lowest states are too close to rank with confidence."]}, "run_times": {"this_property": ["Our DFT code, r²SCAN+rVV10 single point with Bader charges (8 atoms, 192 k-points, spin-polarised): 87 s on 16 vCPUs (Intel Xeon)."]}}